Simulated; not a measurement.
{"series": "Knocking F, kicked with any ligands of its own, off Si₀.₅Ge₀.₅(100)-(2×1), with one H on each dimer atom, along the normal, after a modification (H replaced by F)", "what_changes": "the coverage, and with it the site", "about": "These values are gathered from the members' own records, and the series may have further members that aren't given here. A pair of members is compared in the methods that have both. The methods disagree on it if two put it in opposite orders, each by more than any stated margin, and it's otherwise too close to tell if one is within that margin. Signs are counted likewise. A percentage is null where the mean size is within the margin. Agreement between methods doesn't show that they're right.", "quantities": [{"quantity": "the least kick that takes it off, in eV", "methods_and_checks": ["Molecular dynamics in r²SCAN in VASP, on few k-points, with each threshold found to within 3%. Where surfaces are compared, each has one site, chosen for its few bonds to the host, and beside a foreign atom if any is. It needn't be the easiest site. A group's atoms all get the same velocity, and the threshold for a recoil of just one of them could be quite different. A sample was searched again in other functionals. Three thresholds in r²SCAN were checked against electron-beam damage. A threshold's largest part is the energy to free an atom, which was checked by 24 elements' cohesive energies, without zero-point or spin–orbit terms. In r²SCAN those are a mean of 0.36 eV (6%) off, and the differences between elements 0.51 eV (25%), of which 94% have the right sign. The three thresholds meet the marks that were set beforehand, and those differences miss theirs, of 20%. Neither check has a surface of this sort, so it's unchecked."], "members": [{"member": "1 in the cell, or 0.8 per nm²: F from atom 78, with 1 bond to Si", "r²SCAN": 6.65}, {"member": "2 in the cell, or 1.6 per nm²: F from atom 78, with 1 bond to Si", "r²SCAN": 6.65}, {"member": "4 in the cell, or 3.3 per nm²: F from atom 77, with 1 bond to Si", "r²SCAN": 6.68}, {"member": "6 in the cell, or 4.9 per nm²: F from atom 78, with 1 bond to Si", "note": "F₃Si leaves. Its own record lists doubts.", "r²SCAN": 5.1}, {"member": "8 in the cell, or 6.5 per nm²: F from atom 77, with 1 bond to Si", "note": "F₃Si leaves. Its own record lists doubts.", "r²SCAN": 4.69}]}, {"quantity": "the frozen removal energy, in eV", "methods_and_checks": ["In VASP, on few k-points. The energy to take the kicked atoms far away with every atom frozen, theirs and the slab's, as single points on the r²SCAN structure. The slab and the free atoms are each neutral, and each the lowest that a few starting spins led to. The other methods start from r²SCAN's electronic states, and only rVV10 has long-range dispersion. Nothing relaxes, so it's more than a desorption energy. It can't be measured."], "members": [{"member": "1 in the cell, or 0.8 per nm²: F from atom 78, with 1 bond to Si", "r²SCAN": 5.82, "r²SCAN+rVV10": 5.86, "PBEsol": 6.19, "RPBE": 5.59, "HSE06": 5.72}, {"member": "2 in the cell, or 1.6 per nm²: F from atom 78, with 1 bond to Si", "r²SCAN": 5.85, "r²SCAN+rVV10": 5.89, "PBEsol": 6.21, "RPBE": 5.61, "HSE06": 5.74}, {"member": "4 in the cell, or 3.3 per nm²: F from atom 77, with 1 bond to Si", "r²SCAN": 5.84, "r²SCAN+rVV10": 5.87, "PBEsol": 6.2, "RPBE": 5.6, "HSE06": 5.73}, {"member": "6 in the cell, or 4.9 per nm²: F from atom 78, with 1 bond to Si", "note": "Its own record lists doubts.", "r²SCAN": 6.71, "r²SCAN+rVV10": 6.74, "PBEsol": 7.0, "RPBE": 6.38, "HSE06": 6.58}, {"member": "8 in the cell, or 6.5 per nm²: F from atom 77, with 1 bond to Si", "note": "Its own record lists doubts.", "r²SCAN": 6.68, "r²SCAN+rVV10": 6.71, "PBEsol": 6.95, "RPBE": 6.33, "HSE06": 6.54}], "agreement": {"margin": 0.1, "all methods": {"on_each_member's_sign": {"agree": 5, "disagree": 0}, "on_each_pair's_order": {"agree": 6, "disagree": 0, "too_close_to_tell": 4}}, "r²SCAN+rVV10 against r²SCAN": {"on_each_member's_sign": {"agree": 5, "disagree": 0}, "on_each_pair's_order": {"agree": 6, "disagree": 0, "too_close_to_tell": 4}, "mean_difference": 0.034, "mean_absolute_difference_as_percent_of_the_mean_size": 0.6, "mean_absolute_difference_in_changes_between_members_as_percent_of_their_mean_size": 1.1}, "PBEsol against r²SCAN": {"on_each_member's_sign": {"agree": 5, "disagree": 0}, "on_each_pair's_order": {"agree": 6, "disagree": 0, "too_close_to_tell": 4}, "mean_difference": 0.33, "mean_absolute_difference_as_percent_of_the_mean_size": 5.3, "mean_absolute_difference_in_changes_between_members_as_percent_of_their_mean_size": 10.3}, "RPBE against r²SCAN": {"on_each_member's_sign": {"agree": 5, "disagree": 0}, "on_each_pair's_order": {"agree": 6, "disagree": 0, "too_close_to_tell": 4}, "mean_difference": -0.278, "mean_absolute_difference_as_percent_of_the_mean_size": 4.5, "mean_absolute_difference_in_changes_between_members_as_percent_of_their_mean_size": 12.6}, "HSE06 against r²SCAN": {"on_each_member's_sign": {"agree": 5, "disagree": 0}, "on_each_pair's_order": {"agree": 6, "disagree": 0, "too_close_to_tell": 4}, "mean_difference": -0.118, "mean_absolute_difference_as_percent_of_the_mean_size": 1.9, "mean_absolute_difference_in_changes_between_members_as_percent_of_their_mean_size": 3.8}}}]}